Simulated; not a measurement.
{"formula": "C16H13IN2O", "space_group": "P-1", "property": "band gap", "method": {"name": "HSE06, without phonons or spin–orbit coupling, but for the values that name the coupling", "program": "dft", "known_error": "In our tests on crystals of molecules or rare-gas atoms, HSE06's gap was 2 to 4.6 eV narrower than our G₀W₀'s and 3.8 narrower than one measured band gap, though 0.3 above one edge of absorption."}, "notes": ["HSE06's band edges were sought on its k-mesh, at points where the ground state's bands lie at or near their edges, and where its own levels pointed to a narrower gap. So a place that symmetry doesn't fix is usually taken from those bands, and is only rough.", "The change that spin–orbit coupling makes to the gap is from HSE06 made self-consistent with it.", "Coordinates of k are in the reciprocal axes of the conventional cell."], "structure": {"cell": {"a": 8.256, "b": 8.544, "c": 9.891, "alpha": 102.16, "beta": 95.86, "gamma": 95.49}, "sites": [["C", "2i", 0.0226, 0.448, 0.3224], ["C", "2i", 0.0424, 0.1913, 0.3516], ["C", "2i", 0.1166, 0.0606, 0.3778], ["C", "2i", 0.1348, 0.3689, 0.7195], ["C", "2i", 0.1362, 0.3391, 0.3593], ["C", "2i", 0.1402, 0.7946, 0.6825], ["C", "2i", 0.1845, 0.9532, 0.9309], ["C", "2i", 0.2301, 0.9313, 0.797], ["C", "2i", 0.2478, 0.5302, 0.7369], ["C", "2i", 0.2632, 0.0797, 0.036], ["C", "2i", 0.2867, 0.0812, 0.4122], ["C", "2i", 0.305, 0.36, 0.3936], ["C", "2i", 0.3557, 0.0364, 0.7696], ["C", "2i", 0.3802, 0.2286, 0.4203], ["C", "2i", 0.3893, 0.1853, 0.0099], ["C", "2i", 0.4345, 0.1614, 0.8765], ["H", "2i", 0.0465, 0.9446, 0.3705], ["H", "2i", 0.0883, 0.8702, 0.953], ["H", "2i", 0.1298, 0.3344, 0.8197], ["H", "2i", 0.1766, 0.2696, 0.6481], ["H", "2i", 0.1496, 0.7183, 0.4789], ["H", "2i", 0.2282, 0.0957, 0.1401], ["H", "2i", 0.3247, 0.5285, 0.6529], ["H", "2i", 0.3252, 0.5619, 0.837], ["H", "2i", 0.3459, -0.0212, 0.4313], ["H", "2i", 0.3759, 0.4748, 0.3974], ["H", "2i", 0.3905, 0.0195, 0.6658], ["H", "2i", 0.4501, 0.283, 0.0929], ["H", "2i", 0.5125, 0.2395, 0.4446], ["O", "2i", 0.2217, 0.7838, 0.5638], ["N", "2i", 0.0314, 0.6017, 0.3341], ["N", "2i", 0.1256, 0.6413, 0.7291], ["I", "2i", 0.3694, 0.6885, 0.1682]], "relaxed_in": "r²SCAN+rVV10", "starting_structure": "a measured one from the Crystallography Open Database"}, "values": {"band_gap_eV": 4.09, "gap_type": "indirect, but nearly direct", "valence_top_at": "zone-boundary point k = (0.5, 0, 0)", "conduction_bottom_at": "near k = (0.32, 0.32, 0.15)", "least_direct_gap_eV": 4.11, "least_direct_gap_at": "near k = (0.34, 0.23, 0.15)", "band_gap_with_spin_orbit_eV": 4.05, "least_direct_gap_with_spin_orbit_eV": 4.08}, "ground_state": {"method": "r²SCAN+rVV10", "program": "dft", "energy_above_hull_meV_per_atom": 240, "band_gap_eV": 3.21, "band_gap_with_spin_orbit_eV": 3.21, "magnetic_order": "none"}, "notes_on_the_results": {"notes": ["At their nearest, the two edges' k-points lie 0.29 Å⁻¹ apart.", "The remaining notes are on the crystal's structure and ground state.", "Its volume ends 6% smaller than in the measured structure from which it began. The calculation leaves out thermal and zero-point expansion."]}, "run_times": {"this_property": ["HSE06 single point with band energies, 2 runs (66 atoms): 19 s (8 k-points, bands at 3 k-points) and 24 s (12 k-points, bands at 8 k-points) on 32 vCPUs (AMD EPYC).", "HSE06+SOC single point with band energies (66 atoms, 8 k-points, bands at 3 k-points): 2.3 min on 32 vCPUs (AMD EPYC).", "Together these used 97 vCPU-minutes."]}}